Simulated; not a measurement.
{"formula": "Au5Zn6", "space_group": "Immm", "property": "plasma frequency and Fermi velocity", "method": {"name": "r²SCAN", "program": "The DFT code and BoltzTraP2 26.3.1", "known_error": "In our tests on 28 metals, its plasma frequencies missed the measured ones by 13% in the median and were mostly too high, most of all in the magnets Fe and FeSn, at 1.7 and 2.6 times the measured."}, "notes": ["BoltzTraP2 interpolated the bands from 4063 irreducible k-points. The sums over the Fermi surface are at 300 K, without spin–orbit coupling. The plasma frequency is Drude's, unscreened. All electrons are taken to have one mean free path λ, which isn't calculated. Correlations that make electrons heavier are left out."], "values": {"plasma_frequency_eV": 7.12, "rms_fermi_velocity_1e5_m_per_s": 11.1, "resistivity_times_mean_free_path_1e-16_ohm_m2": 11.1, "lowest_plasma_frequency_eV": 6.82, "highest_plasma_frequency_eV": 7.29, "resistivity_times_mean_free_path_along_best_axis_1e-16_ohm_m2": 10.6, "resistivity_times_mean_free_path_along_worst_axis_1e-16_ohm_m2": 11.9}, "structure": {"cell": {"a": 4.306, "b": 6.499, "c": 12.782}, "sites": [["Au", "2a", 0, 0, 0], ["Au", "4i", 0, 0, 0.3336], ["Au", "4j", 0.5, 0, 0.1714], ["Zn", "4h", 0, 0.2342, 0.5], ["Zn", "8l", 0, 0.2652, 0.1541]], "relaxed_in": "r²SCAN", "starting_structure": "a calculated one from the Alexandria database"}, "ground_state": {"method": "r²SCAN", "program": "dft", "energy_above_hull_meV_per_atom": 16, "magnetic_order": "none"}, "notes_on_the_results": {"notes": ["The plasma frequency is 7.29 eV along b, 7.23 along a and 6.82 along c, with a root mean square of 7.12. On their own k-mesh, these sums have 0.26 states per eV and atom at the Fermi level.", "The resistivity times λ is 10.6 × 10⁻¹⁶ Ω m² along b, 10.8 along a and 11.9 along c, with a harmonic mean of 11.1."]}, "run_times": {"this_property": ["r²SCAN single point with band energies, 13 runs (11 atoms, 243 k-points): from 9 s (bands at 77 k-points) to 44 s (bands at 1,016 k-points) on 16 vCPUs (AMD EPYC), summing to 5.3 min.", "BoltzTraP2, band interpolation and Boltzmann transport, 4 runs (11 atoms, 6 bands): from 10 s (77 irreducible k-points) to 18 s (1,319 irreducible k-points) on 4 vCPUs (AMD EPYC), summing to 50 s.", "BoltzTraP2, band interpolation and Boltzmann transport (11 atoms, 6 bands, 4,063 irreducible k-points): 60 s on 32 vCPUs (AMD EPYC).", "Together these used 2.0 vCPU-hours."]}}